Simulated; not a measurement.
{"series": "Core levels after adsorption of ammonia and the methylamines on Mo(110), with half a layer of O in threefold hollows (2×1)", "what_changes": "the number of methyl groups", "about": "These values are gathered from the members' own records, and the series may have further members that aren't given here. A pair of members is compared in the methods that have both. The methods disagree on it if two put it in opposite orders, each by more than any stated margin, and it's otherwise too close to tell if one is within that margin. Signs are counted likewise. A percentage is null where the mean size is within the margin. Agreement between methods doesn't show that they're right.", "quantities": [{"quantity": "N 1s binding energy from the Fermi level, in eV", "methods_and_checks": ["Plane-wave PAW DFT in VASP 6.6.1, as the difference of total energies with and without a core hole, corrected on a surface for the hole's periodic images. Each functional takes the same structure, which r²SCAN+rVV10 in our DFT code relaxed, mostly from a learned potential's proposal. Each element's binding energies are tied to one measured line, so the functionals' agreement on their size shows little, and it's their changes between members that test them. The runs have a frozen core, and on our test molecules r²SCAN's 2p shifts of Al, Si, P and S were on average 6 to 7% larger than all-electron PySCF's, by up to 0.6 eV, and some metals' were off by as large a share or more. A small shift whose initial- and final-state parts nearly cancel can be off by a larger one. A member with unlike atoms of an element gives the sort that its note names. Unless the quantity names an element, that atom can be of another element from one member to the next, as the one that binds comes first. Outside metals each face has its own zero, its vacuum level, so a change of binding energy between faces includes that of their potentials, and spectra wouldn't show it as it stands. Members can differ in their site and coverage, and their own records have the known errors."], "members": [{"member": "NH3", "note": "1s of N in NH3, bonded to 3 H, and to Mo of the surface", "r²SCAN": 400.3, "RPBE": 400.29, "PBEsol": 400.22}, {"member": "HNMe2", "note": "1s of N in HNMe2, bonded to H and 2 C, and to Mo of the surface; its sort is unchecked against measurements", "r²SCAN": 399.94, "RPBE": 399.98, "PBEsol": 400.0}, {"member": "NMe3", "note": "1s of N in NMe3, bonded to 3 C, and to Mo of the surface; its sort is unchecked against measurements", "r²SCAN": 399.65, "RPBE": 399.72, "PBEsol": 399.78}], "agreement": {"margin": 0.1, "all methods": {"on_each_member's_sign": {"agree": 3, "disagree": 0}, "on_each_pair's_order": {"agree": 3, "disagree": 0}}, "RPBE against r²SCAN": {"on_each_member's_sign": {"agree": 3, "disagree": 0}, "on_each_pair's_order": {"agree": 3, "disagree": 0}, "mean_difference": 0.0333, "mean_absolute_difference_as_percent_of_the_mean_size": 0.0, "mean_absolute_difference_in_changes_between_members_as_percent_of_their_mean_size": 12.3}, "PBEsol against r²SCAN": {"on_each_member's_sign": {"agree": 3, "disagree": 0}, "on_each_pair's_order": {"agree": 3, "disagree": 0}, "mean_difference": 0.0367, "mean_absolute_difference_as_percent_of_the_mean_size": 0.0, "mean_absolute_difference_in_changes_between_members_as_percent_of_their_mean_size": 32.3}}}, {"quantity": "shift of the named atom's line from the free molecule's, in eV", "methods_and_checks": ["Plane-wave PAW DFT in VASP 6.6.1, as the difference of total energies with and without a core hole, corrected on a surface for the hole's periodic images. Each functional takes the same structure, which r²SCAN+rVV10 in our DFT code relaxed, mostly from a learned potential's proposal. Each element's binding energies are tied to one measured line, so the functionals' agreement on their size shows little, and it's their changes between members that test them. The runs have a frozen core, and on our test molecules r²SCAN's 2p shifts of Al, Si, P and S were on average 6 to 7% larger than all-electron PySCF's, by up to 0.6 eV, and some metals' were off by as large a share or more. A small shift whose initial- and final-state parts nearly cancel can be off by a larger one. A member with unlike atoms of an element gives the sort that its note names. Unless the quantity names an element, that atom can be of another element from one member to the next, as the one that binds comes first. Outside metals each face has its own zero, its vacuum level, so a change of binding energy between faces includes that of their potentials, and spectra wouldn't show it as it stands. Members can differ in their site and coverage, and their own records have the known errors."], "members": [{"member": "NH3", "note": "1s of N in NH3, bonded to 3 H, and to Mo of the surface; counted from free NH3's N bonded to 3 H", "r²SCAN": -0.13, "RPBE": -0.33, "PBEsol": -0.15}, {"member": "HNMe2", "note": "1s of N in HNMe2, bonded to H and 2 C, and to Mo of the surface; counted from free HNMe2's N bonded to H and 2 C; its sort is unchecked against measurements", "r²SCAN": 0.17, "RPBE": 0.04, "PBEsol": 0.19}, {"member": "NMe3", "note": "1s of N in NMe3, bonded to 3 C, and to Mo of the surface; counted from free NMe3's N bonded to 3 C; its sort is unchecked against measurements", "r²SCAN": 0.0, "RPBE": -0.12, "PBEsol": 0.02}], "agreement": {"margin": 0.1, "all methods": {"on_each_member's_sign": {"agree": 1, "disagree": 0, "too_close_to_tell": 2}, "on_each_pair's_order": {"agree": 3, "disagree": 0}}, "RPBE against r²SCAN": {"on_each_member's_sign": {"agree": 1, "disagree": 0, "too_close_to_tell": 2}, "on_each_pair's_order": {"agree": 3, "disagree": 0}, "mean_difference": -0.15, "mean_absolute_difference_as_percent_of_the_mean_size": 150.0, "mean_absolute_difference_in_changes_between_members_as_percent_of_their_mean_size": 26.7}, "PBEsol against r²SCAN": {"on_each_member's_sign": {"agree": 2, "disagree": 0, "too_close_to_tell": 1}, "on_each_pair's_order": {"agree": 3, "disagree": 0}, "mean_difference": 0.00667, "mean_absolute_difference_as_percent_of_the_mean_size": 20.0, "mean_absolute_difference_in_changes_between_members_as_percent_of_their_mean_size": 13.3}}}, {"quantity": "shift from the substrate's own line, of a surface atom that the species has changed, in eV", "methods_and_checks": ["Plane-wave PAW DFT in VASP 6.6.1, as the difference of total energies with and without a core hole, corrected on a surface for the hole's periodic images. Each functional takes the same structure, which r²SCAN+rVV10 in our DFT code relaxed, mostly from a learned potential's proposal. Each element's binding energies are tied to one measured line, so the functionals' agreement on their size shows little, and it's their changes between members that test them. The runs have a frozen core, and on our test molecules r²SCAN's 2p shifts of Al, Si, P and S were on average 6 to 7% larger than all-electron PySCF's, by up to 0.6 eV, and some metals' were off by as large a share or more. A small shift whose initial- and final-state parts nearly cancel can be off by a larger one. A member with unlike atoms of an element gives the sort that its note names. Unless the quantity names an element, that atom can be of another element from one member to the next, as the one that binds comes first. Outside metals each face has its own zero, its vacuum level, so a change of binding energy between faces includes that of their potentials, and spectra wouldn't show it as it stands. Members can differ in their site and coverage, and their own records have the known errors."], "members": [{"member": "NH3", "note": "3d5/2 of surface Mo bonded to O and 10 Mo, and to N of the species", "r²SCAN": 0.24, "RPBE": 0.18, "PBEsol": 0.19}, {"member": "HNMe2", "note": "3d5/2 of surface Mo bonded to O and 10 Mo, and to N of the species; its sort is unchecked against measurements", "r²SCAN": 0.27, "RPBE": 0.22, "PBEsol": 0.23}, {"member": "NMe3", "note": "3d5/2 of surface Mo bonded to 2 O and 10 Mo, and to N of the species; its sort is unchecked against measurements", "r²SCAN": 0.51, "RPBE": 0.45, "PBEsol": 0.45}], "agreement": {"margin": 0.1, "all methods": {"on_each_member's_sign": {"agree": 3, "disagree": 0}, "on_each_pair's_order": {"agree": 2, "disagree": 0, "too_close_to_tell": 1}}, "RPBE against r²SCAN": {"on_each_member's_sign": {"agree": 3, "disagree": 0}, "on_each_pair's_order": {"agree": 2, "disagree": 0, "too_close_to_tell": 1}, "mean_difference": -0.0567, "mean_absolute_difference_as_percent_of_the_mean_size": 16.7, "mean_absolute_difference_in_changes_between_members_as_percent_of_their_mean_size": 3.7}, "PBEsol against r²SCAN": {"on_each_member's_sign": {"agree": 3, "disagree": 0}, "on_each_pair's_order": {"agree": 2, "disagree": 0, "too_close_to_tell": 1}, "mean_difference": -0.05, "mean_absolute_difference_as_percent_of_the_mean_size": 14.7, "mean_absolute_difference_in_changes_between_members_as_percent_of_their_mean_size": 7.4}}}, {"quantity": "C 1s binding energy from the Fermi level, in eV", "methods_and_checks": ["Plane-wave PAW DFT in VASP 6.6.1, as the difference of total energies with and without a core hole, corrected on a surface for the hole's periodic images. Each functional takes the same structure, which r²SCAN+rVV10 in our DFT code relaxed, mostly from a learned potential's proposal. Each element's binding energies are tied to one measured line, so the functionals' agreement on their size shows little, and it's their changes between members that test them. The runs have a frozen core, and on our test molecules r²SCAN's 2p shifts of Al, Si, P and S were on average 6 to 7% larger than all-electron PySCF's, by up to 0.6 eV, and some metals' were off by as large a share or more. A small shift whose initial- and final-state parts nearly cancel can be off by a larger one. A member with unlike atoms of an element gives the sort that its note names. Unless the quantity names an element, that atom can be of another element from one member to the next, as the one that binds comes first. Outside metals each face has its own zero, its vacuum level, so a change of binding energy between faces includes that of their potentials, and spectra wouldn't show it as it stands. Members can differ in their site and coverage, and their own records have the known errors."], "members": [{"member": "HNMe2", "note": "1s of C in HNMe2, bonded to 3 H and N; its sort is unchecked against measurements", "r²SCAN": 285.74, "RPBE": 285.75, "PBEsol": 285.65}, {"member": "NMe3", "note": "1s of C in NMe3, bonded to 3 H and N; its sort is unchecked against measurements", "r²SCAN": 285.5, "RPBE": 285.52, "PBEsol": 285.43}], "agreement": {"margin": 0.1, "all methods": {"on_each_member's_sign": {"agree": 2, "disagree": 0}, "on_each_pair's_order": {"agree": 1, "disagree": 0}}, "RPBE against r²SCAN": {"on_each_member's_sign": {"agree": 2, "disagree": 0}, "on_each_pair's_order": {"agree": 1, "disagree": 0}, "mean_difference": 0.015, "mean_absolute_difference_as_percent_of_the_mean_size": 0.0, "mean_absolute_difference_in_changes_between_members_as_percent_of_their_mean_size": 4.2}, "PBEsol against r²SCAN": {"on_each_member's_sign": {"agree": 2, "disagree": 0}, "on_each_pair's_order": {"agree": 1, "disagree": 0}, "mean_difference": -0.08, "mean_absolute_difference_as_percent_of_the_mean_size": 0.0, "mean_absolute_difference_in_changes_between_members_as_percent_of_their_mean_size": 8.3}}}]}